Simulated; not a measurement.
{"formula": "La12Ga5Sn", "space_group": "Immm", "property": "orbital make-up of the electronic states", "method": {"name": "r²SCAN, with Löwdin's projections of the states", "program": "our DFT code", "known_error": "In our tests on 61 crystals, our DFT code and VASP agreed within 0.05 eV on a centre and 1 point on a share nine times in ten, but another choice of orbitals often changes a share by 10 to 60% of itself, and typically moves a centre by 0.1 eV, or by 0.3 for an early metal's d and 0.7 for a metal's p."}, "notes": ["Our DFT code projects the states on free atoms' orbitals, made orthogonal by Löwdin's method, and our own script averages over energy, so counts and shares are approximate.", "A shell's centre is the mean energy of the middle 80% of its filled states, over all its element's atoms, and its marks are the means around their 10% and 90% points. Its count includes its share of the bonds, so a formally empty shell has one too.", "Energies are from the Fermi level, and states are counted down to −12 eV, or −17 for La 5d, Ga 4s, Ga 4p, Sn 5s and Sn 5p. A shell may have gaps between its marks, so its centre is a mean and needn't be a level. Weight in a distant band can pull a mark far out, and the centre too.", "Densities of states are of both spins, and are converged to about 5%, except beside narrow peaks and in dips. Those at the Fermi level are averaged over about 0.1 eV, so beside a steep edge they take in its tail.", "The rest of the states lies in shells that aren't named, such as most elements' outer s, or in no orbital, as between the atoms. Most metals' empty p shells aren't projected on, so their neighbours' counts and shares take in part of that weight.", "The d shell of La is wide enough to take in part of the neighbours' states, so its weight in the filled states and at the Fermi level can be too high.", "The f shell of La is empty in the free atom, so its count is mixed in from other states, and its weight in the filled states and at the Fermi level depends much on the projection.", "These states are calculated without spin–orbit coupling, which would split Sn 5p."], "values": {"filled_shells": {"La 5d": {"electrons_per_atom": 2.1, "centre_eV": -1.19, "lower_mark_eV": -4.0, "upper_mark_eV": -0.2}, "La 4f": {"electrons_per_atom": 0.1, "centre_eV": -0.81, "lower_mark_eV": -2.7, "upper_mark_eV": -0.2}, "Ga 4s": {"electrons_per_atom": 1.1, "centre_eV": -5.78, "lower_mark_eV": -6.8, "upper_mark_eV": -4.1}, "Ga 4p": {"electrons_per_atom": 2.1, "centre_eV": -1.26, "lower_mark_eV": -3.1, "upper_mark_eV": -0.3}, "Sn 5s": {"electrons_per_atom": 1.4, "centre_eV": -6.97, "lower_mark_eV": -7.2, "upper_mark_eV": -6.1}, "Sn 5p": {"electrons_per_atom": 3.2, "centre_eV": -1.68, "lower_mark_eV": -2.4, "upper_mark_eV": -0.6}}, "states_at_the_fermi_level_per_eV_per_atom": 0.82, "mean_states_per_eV_per_atom_in_ranges_from_the_fermi_level": {"−1.5 to 0 eV": 1.07, "−0.3 to 0 eV": 0.91, "0 to 0.3 eV": 0.98, "0 to 1.5 eV": 1.35}, "shares_at_the_fermi_level_percent": {"La 5d": 72, "Ga 4p": 11, "La 4f": 6, "Sn 5p": 1, "Ga 4s": 1, "the rest": 9}, "states_at_the_fermi_level_per_eV_per_atom_of_its_element": {"La 5d": 0.89, "La 4f": 0.078, "Ga 4s": 0.017, "Ga 4p": 0.32, "Sn 5s": 0.006, "Sn 5p": 0.15}}, "structure": {"cell": {"a": 10.026, "b": 10.497, "c": 11.042}, "sites": [["La", "8l", 0, 0.1974, 0.227], ["La", "8m", 0.2948, 0, 0.323], ["La", "8n", 0.2721, 0.1746, 0], ["Ga", "2a", 0, 0, 0], ["Ga", "4g", 0, 0.3693, 0], ["Ga", "4j", 0.5, 0, 0.1168], ["Sn", "2c", 0.5, 0.5, 0]], "relaxed_in": "r²SCAN", "starting_structure": "a calculated one from the Alexandria database"}, "ground_state": {"method": "r²SCAN", "program": "our DFT code", "energy_above_hull_meV_per_atom": 39, "magnetic_order": "none"}, "notes_on_the_results": {"notes": ["Within 1.5 eV of the Fermi level the density of states, per eV and atom and averaged over about 0.1 eV, is highest (1.93) at the upper end of that range. Within 1.5 eV of the Fermi level it is lowest (0.80) at −0.05 eV."]}, "run_times": {"this_property": ["Our DFT code, r²SCAN single point with density of states (18 atoms, 5×5×5 k-mesh, 9×9×9 k-mesh for the density of states): 2.8 min on 16 vCPUs (Intel Xeon)."]}}